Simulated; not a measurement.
{"material": "Fe(110) on SrVO₃(110) (cubic perovskite structure)", "family": "metal films on metallic oxides", "design": {"metal": "Fe(110)", "substrate": "SrVO3(110)"}, "interface": "Fe(110) on SrVO₃(110) (cubic perovskite structure)", "metal_structure": "bcc", "model": "A clean film on a clean face, at 0 K. It is strained to a common cell with at least six of its atoms to a layer, and never to a smaller one or a multiple of that, even where the two lattices match, so it usually meets the face at many different sites. The work of adhesion is the work to part them, or twice the metal's surface energy if that is less. The contact angle follows from it by the Young–Dupré equation.", "method": "r²SCAN+rVV10 with PAW at 450 eV, in the DFT code. The learned potential PET-MAD searched for the face's reconstruction and the film's placing, and DFT relaxed the lowest that it found, with the ceramic's lower half held and the film's outer layers rigid. There is no dipole correction. Each material's crystal and surface energy, and an insulator's band edges, were calculated once beforehand, and aren't among this design's timed runs.", "check_against_measurements": {"summary": "No measurement of wetting was found for these crystals, so the values are unchecked. On insulating oxides and halides, the same method's changes were 0.73 J/m² off, against 0.84 for predicting none.", "properties": {}}, "known_limit": "There is no Hubbard U, and no spin unless the metal is a magnet, so the oxide's metal ions at the cut face may be poorly described.", "warnings": ["This face is polar, so half of its outermost plane was moved to the slab's other side. A real one may be compensated otherwise.", "PET-MAD has no spin and distorts iron films, so this placing is little better than random. A defect left in the film can lower the work by about 0.25 J/m².", "The pair was screened for reactions by a potential with no spin, which can miss this metal's."], "caution": "Some of these results are doubtful; see the notes after them.", "work_of_adhesion_J_per_m2": 2.03, "work_to_part_J_per_m2": 2.03, "work_to_part_before_sides_relax_J_per_m2": 3.44, "work_to_part_by_PET_MAD_J_per_m2": 1.96, "given_back_as_sides_relax_J_per_m2": {"film": 0.1, "ceramic": 1.32}, "contact_angle_degrees": 107, "metal_surface_energy_J_per_m2": 2.84, "ceramic_surface_energy_mean_of_both_faces_J_per_m2": 1.66, "first_layer_above_highest_ceramic_atom_angstrom": 1.23, "first_layer_to_nearest_ceramic_atom": {"Fe–O": {"least_angstrom": 1.79, "mean_angstrom": 2.2, "film_atoms": 14, "film_atoms_near_the_least": 10, "near_means_within_angstrom": 0.35}, "Fe–V": {"least_angstrom": 2.72, "mean_angstrom": 3.21, "film_atoms": 14, "film_atoms_near_the_least": 6, "near_means_within_angstrom": 0.35}, "Fe–Sr": {"least_angstrom": 3.05, "mean_angstrom": 3.47, "film_atoms": 14, "film_atoms_near_the_least": 7, "near_means_within_angstrom": 0.35}}, "in_the_top_angstrom_of_a_cell_of_the_bare_face": "1 O", "area_angstrom2": 82.5, "film_principal_strains": [0.0599, -0.0357], "angle_as_laid_between_film_shortest_in_plane_bond_and_face_shortest_repeat_degrees": 49.7, "k_mesh": [3, 3, 1], "crystals": ["SrVO₃ is indexed in Pm-3m, with a = 3.818 Å, as DFT relaxed it. It started from the Crystallography Open Database's entry 1512117, which PET-MAD relaxed first."], "structure_relaxed_by_PET_MAD": {"cell_angstrom": [[-5.399, 7.636, 0.0], [-5.399, -7.636, 0.0], [0.0, 0.0, 28.509]], "elements": ["O", "O", "O", "O", "V", "V", "V", "V", "O", "O", "O", "O", "Sr", "Sr", "Sr", "Sr", "O", "O", "O", "O", "O", "O", "O", "O", "V", "V", "V", "V", "O", "O", "O", "O", "Sr", "Sr", "Sr", "Sr", "O", "O", "O", "O", "O", "O", "O", "O", "V", "V", "V", "V", "O", "O", "O", "O", "Sr", "Sr", "Sr", "Sr", "O", "O", "O", "O", "O", "O", "O", "O", "V", "V", "V", "V", "O", "O", "O", "O", "Sr", "Sr", "Sr", "Sr", "O", "O", "O", "O", "Fe", "Fe", "Fe", "Fe", "Fe", "Fe", "Fe", "Fe", "Fe", "Fe", "Fe", "Fe", "Fe", "Fe", "Fe", "Fe", "Fe", "Fe", "Fe", "Fe", "Fe", "Fe", "Fe", "Fe", "Fe", "Fe", "Fe", "Fe", "Fe", "Fe", "Fe", "Fe", "Fe", "Fe", "Fe", "Fe", "Fe", "Fe", "Fe", "Fe", "Fe", "Fe", "Fe", "Fe", "Fe", "Fe", "Fe", "Fe", "Fe", "Fe", "Fe", "Fe", "Fe", "Fe", "Fe", "Fe"], "positions_angstrom": [[-6.688, -1.908, 5.5], [-6.688, -5.726, 5.5], [-6.688, 1.91, 5.5], [-6.688, 5.728, 5.5], [-7.924, -1.9, 6.653], [-2.525, 1.918, 6.653], [-7.924, 1.918, 6.653], [-2.525, -1.9, 6.653], [-2.823, 3.816, 6.605], [-2.823, -0.001, 6.605], [-8.222, -0.001, 6.605], [-2.823, -3.819, 6.605], [-5.414, -3.814, 6.672], [-0.014, 0.004, 6.672], [-5.414, 0.004, 6.672], [-5.414, 3.822, 6.672], [-6.87, -1.909, 8.088], [-1.47, 1.909, 8.088], [-6.87, 1.909, 8.088], [-1.47, -1.909, 8.088], [-4.181, 5.727, 7.831], [-4.181, 1.909, 7.831], [-4.181, -5.727, 7.831], [-4.181, -1.909, 7.831], [-5.418, -1.91, 9.356], [-5.418, -5.728, 9.356], [-5.418, 1.908, 9.356], [-5.418, 5.726, 9.356], [-5.41, -3.817, 9.327], [-0.011, 0.0, 9.327], [-5.41, 0.0, 9.327], [-5.41, 3.818, 9.327], [-2.765, 3.818, 9.336], [-2.765, 0.0, 9.336], [-8.165, 0.0, 9.336], [-2.765, -3.818, 9.336], [-4.049, 5.727, 10.686], [-4.049, 1.909, 10.686], [-4.049, -5.727, 10.686], [-4.049, -1.909, 10.686], [-6.749, -1.909, 10.686], [-1.35, 1.909, 10.686], [-6.749, 1.909, 10.686], [-1.35, -1.909, 10.686], [-8.126, -1.91, 12.027], [-2.726, 1.91, 12.019], [-8.13, 1.91, 12.049], [-2.714, -1.908, 12.034], [-2.713, 3.819, 12.035], [-2.7, -0.002, 12.05], [-8.088, -0.003, 12.043], [-2.693, -3.812, 12.045], [-5.428, -3.841, 12.032], [-0.031, 0.013, 12.047], [-5.432, -0.0, 12.021], [-5.431, 3.828, 12.041], [-6.795, -1.971, 13.508], [-1.378, 1.927, 13.577], [-6.836, 1.918, 13.496], [-1.376, -1.871, 13.563], [-4.123, 5.794, 13.402], [-4.118, 1.916, 13.321], [-4.2, -5.735, 13.294], [-4.104, -1.963, 13.42], [-5.422, -1.831, 14.781], [-5.361, -5.706, 14.943], [-5.385, 1.885, 14.738], [-5.407, 5.629, 14.878], [-5.488, -3.788, 15.162], [-0.168, 0.037, 15.216], [-5.472, -0.003, 14.702], [-5.45, 3.804, 14.798], [-2.714, 3.784, 14.588], [-2.713, 0.03, 14.611], [-8.167, -0.055, 14.609], [-2.741, -3.782, 14.614], [-9.096, -2.096, 16.01], [-3.824, 1.895, 15.892], [-9.056, 1.901, 15.631], [-3.879, -1.662, 16.128], [-13.389, 2.212, 17.303], [-11.377, 0.592, 17.133], [-9.527, -1.0, 17.5], [-12.925, 5.447, 17.281], [-13.791, -0.467, 17.513], [-11.849, -1.922, 17.397], [-9.875, -3.408, 17.344], [-16.108, -1.456, 17.334], [-14.093, -2.944, 17.431], [-12.179, -4.712, 17.41], [-15.72, 1.483, 17.328], [-11.089, 3.622, 17.164], [-14.514, -5.695, 17.411], [-12.472, -7.242, 17.461], [-13.76, 3.868, 19.103], [-11.833, 2.209, 19.06], [-9.963, 0.628, 19.126], [-7.963, -0.996, 19.194], [-14.141, 1.19, 19.185], [-12.193, -0.396, 19.172], [-10.358, -2.193, 19.207], [-16.438, 0.059, 19.165], [-14.592, -1.659, 19.259], [-12.628, -3.25, 19.182], [-10.682, -4.797, 19.153], [-16.905, -2.678, 19.124], [-14.994, -4.255, 19.13], [-13.011, -5.88, 19.195], [-13.249, 2.422, 20.99], [-11.321, 0.786, 20.99], [-9.392, -0.851, 20.99], [-12.863, 5.149, 20.99], [-13.635, -0.305, 20.99], [-11.706, -1.941, 20.99], [-9.778, -3.578, 20.99], [-15.949, -1.396, 20.99], [-14.02, -3.032, 20.99], [-12.092, -4.668, 20.99], [-15.563, 1.331, 20.99], [-10.935, 3.513, 20.99], [-14.406, -5.759, 20.99], [-12.478, -7.395, 20.99], [-13.056, 3.785, 23.009], [-11.128, 2.149, 23.009], [-9.2, 0.513, 23.009], [-7.271, -1.123, 23.009], [-13.442, 1.058, 23.009], [-11.514, -0.578, 23.009], [-9.585, -2.214, 23.009], [-15.756, -0.032, 23.009], [-13.828, -1.669, 23.009], [-11.899, -3.305, 23.009], [-9.971, -4.941, 23.009], [-16.142, -2.76, 23.009], [-14.213, -4.396, 23.009], [-12.285, -6.032, 23.009]]}, "structure_relaxed_by_DFT": {"cell_angstrom": [[-5.399, 7.636, 0.0], [-5.399, -7.636, 0.0], [0.0, 0.0, 28.509]], "elements": ["O", "O", "O", "O", "V", "V", "V", "V", "O", "O", "O", "O", "Sr", "Sr", "Sr", "Sr", "O", "O", "O", "O", "O", "O", "O", "O", "V", "V", "V", "V", "O", "O", "O", "O", "Sr", "Sr", "Sr", "Sr", "O", "O", "O", "O", "O", "O", "O", "O", "V", "V", "V", "V", "O", "O", "O", "O", "Sr", "Sr", "Sr", "Sr", "O", "O", "O", "O", "O", "O", "O", "O", "V", "V", "V", "V", "O", "O", "O", "O", "Sr", "Sr", "Sr", "Sr", "O", "O", "O", "O", "Fe", "Fe", "Fe", "Fe", "Fe", "Fe", "Fe", "Fe", "Fe", "Fe", "Fe", "Fe", "Fe", "Fe", "Fe", "Fe", "Fe", "Fe", "Fe", "Fe", "Fe", "Fe", "Fe", "Fe", "Fe", "Fe", "Fe", "Fe", "Fe", "Fe", "Fe", "Fe", "Fe", "Fe", "Fe", "Fe", "Fe", "Fe", "Fe", "Fe", "Fe", "Fe", "Fe", "Fe", "Fe", "Fe", "Fe", "Fe", "Fe", "Fe", "Fe", "Fe", "Fe", "Fe", "Fe", "Fe"], "positions_angstrom": [[-6.688, -1.908, 5.5], [-6.688, -5.726, 5.5], [-6.688, 1.91, 5.5], [-6.688, 5.728, 5.5], [-7.924, -1.9, 6.653], [-2.525, 1.918, 6.653], [-7.924, 1.918, 6.653], [-2.525, -1.9, 6.653], [-2.823, 3.816, 6.605], [-2.823, -0.001, 6.605], [-8.222, -0.001, 6.605], [-2.823, -3.819, 6.605], [-5.414, -3.814, 6.672], [-0.014, 0.004, 6.672], [-5.414, 0.004, 6.672], [-5.414, 3.822, 6.672], [-6.87, -1.909, 8.088], [-1.47, 1.909, 8.088], [-6.87, 1.909, 8.088], [-1.47, -1.909, 8.088], [-4.181, 5.727, 7.831], [-4.181, 1.909, 7.831], [-4.181, -5.727, 7.831], [-4.181, -1.909, 7.831], [-5.418, -1.91, 9.356], [-5.418, -5.728, 9.356], [-5.418, 1.908, 9.356], [-5.418, 5.726, 9.356], [-5.41, -3.817, 9.327], [-0.011, 0.0, 9.327], [-5.41, 0.0, 9.327], [-5.41, 3.818, 9.327], [-2.765, 3.818, 9.336], [-2.765, 0.0, 9.336], [-8.165, 0.0, 9.336], [-2.765, -3.818, 9.336], [-4.049, 5.727, 10.686], [-4.049, 1.909, 10.686], [-4.049, -5.727, 10.686], [-4.049, -1.909, 10.686], [-6.749, -1.909, 10.686], [-1.35, 1.909, 10.686], [-6.749, 1.909, 10.686], [-1.35, -1.909, 10.686], [-8.099, -1.906, 12.018], [-2.714, 1.911, 12.045], [-8.136, 1.905, 12.054], [-2.708, -1.913, 12.044], [-2.714, 3.792, 12.045], [-2.717, 0.011, 12.066], [-8.091, 0.003, 12.043], [-2.7, -3.806, 12.055], [-5.424, -3.844, 12.04], [-0.041, 0.021, 12.036], [-5.424, 0.012, 12.04], [-5.431, 3.812, 12.042], [-6.818, -1.98, 13.489], [-1.367, 1.888, 13.613], [-6.84, 1.931, 13.5], [-1.399, -1.837, 13.574], [-4.133, 5.793, 13.429], [-4.136, 1.917, 13.392], [-4.145, -5.741, 13.323], [-4.129, -1.96, 13.458], [-5.397, -1.855, 14.811], [-5.337, -5.721, 14.965], [-5.427, 1.898, 14.807], [-5.345, 5.679, 14.837], [-5.454, -3.795, 15.176], [-0.084, -0.022, 15.293], [-5.507, 0.008, 14.806], [-5.477, 3.824, 14.891], [-2.737, 3.757, 14.567], [-2.759, 0.043, 14.598], [-8.133, -0.043, 14.586], [-2.735, -3.776, 14.591], [-9.088, -2.168, 16.114], [-3.89, 1.95, 16.097], [-8.946, 1.9, 15.749], [-3.915, -1.65, 16.253], [-13.402, 2.313, 17.476], [-11.531, 0.677, 17.247], [-9.694, -0.89, 17.49], [-13.083, 5.198, 17.466], [-13.907, -0.362, 17.601], [-12.027, -1.993, 17.637], [-10.102, -3.559, 17.374], [-16.304, -1.328, 17.474], [-14.323, -3.019, 17.6], [-12.386, -4.67, 17.542], [-15.883, 1.347, 17.51], [-11.235, 3.491, 17.17], [-14.694, -5.758, 17.509], [-12.753, -7.35, 17.617], [-13.356, 3.777, 19.478], [-11.425, 2.144, 19.399], [-9.504, 0.494, 19.524], [-7.564, -1.139, 19.525], [-13.735, 1.065, 19.528], [-11.801, -0.54, 19.498], [-9.889, -2.228, 19.506], [-16.06, -0.031, 19.527], [-14.135, -1.675, 19.574], [-12.205, -3.321, 19.554], [-10.258, -4.922, 19.495], [-16.462, -2.809, 19.447], [-14.521, -4.416, 19.549], [-12.582, -6.029, 19.553], [-13.555, 2.416, 21.545], [-11.627, 0.78, 21.545], [-9.698, -0.856, 21.545], [-13.169, 5.143, 21.545], [-13.941, -0.311, 21.545], [-12.012, -1.947, 21.545], [-10.084, -3.583, 21.545], [-16.255, -1.402, 21.545], [-14.326, -3.038, 21.545], [-12.398, -4.674, 21.545], [-15.869, 1.325, 21.545], [-11.241, 3.507, 21.545], [-14.712, -5.765, 21.545], [-12.784, -7.401, 21.545], [-13.362, 3.78, 23.563], [-11.434, 2.144, 23.563], [-9.506, 0.507, 23.563], [-7.577, -1.129, 23.563], [-13.748, 1.053, 23.563], [-11.82, -0.584, 23.563], [-9.891, -2.22, 23.563], [-16.062, -0.038, 23.563], [-14.133, -1.674, 23.563], [-12.205, -3.31, 23.563], [-10.277, -4.947, 23.563], [-16.447, -2.765, 23.563], [-14.519, -4.401, 23.563], [-12.591, -6.038, 23.563]]}, "notes_on_the_results": {"warnings": ["Some of the ceramic's atoms have moments in the joined cell, so its bare slab was relaxed with spin too, from those moments. That lowered it by 0.35 J/m², with moments that ended at up to 1.00 μB. The work to part allows for this, though only roughly, since the two cells' moments needn't be arranged alike. The ceramic's surface energy doesn't.", "The ceramic's top, from which the height is taken, is at its highest O, and 0.30 Å above the bare face's. Of the atoms in its outer 1 Å, 5 of 6 O have risen by 0.14 to 0.47 Å, 1 of 1 V has risen by 0.18 Å and 1 of 6 O has sunk by 0.17 Å."]}, "run_times": ["search of a film's placings with PET-MAD (136 atoms): 266 s on 16 vCPUs (AMD EPYC).", "r²SCAN+rVV10 relaxation of a slab (136 atoms): 3,579 s on 60 vCPUs (Intel Xeon).", "r²SCAN+rVV10 relaxation of a slab, 5 runs (56 to 80 atoms): 57 to 2,013 s each on 16 vCPUs (AMD EPYC)."]}